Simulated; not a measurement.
{"material": "amorphous Zn₅₈In₄₂ oxide", "nominal_atomic_percent": {"In": 19.0, "O": 54.75, "Zn": 26.24}, "how_its_cells_were_made": "The learned potential PET-MAD-S 1.6 cooled 6 melts of about 102 atoms (starting temperature 2800 to 3300 K) at 62 to 72 K/ps, with its pressure corrected to DFT's, to 45% of their starting temperature, and then to 300 K in a few ps. VASP, in r²SCAN+rVV10 without spin, then relaxed each glass's atoms and volume at 0 K. Springs kept the hot anions from pairing. So fast a quench leaves more disorder than a real glass has, and the composition may really crystallise or unmix.", "cell": "Number 5 of 6. One cell's values scatter about the glass's.", "atoms_in_the_cell": {"In": 18, "O": 53, "Zn": 26}, "structure": {"method": "A learned potential's quench, last relaxed in r²SCAN+rVV10 by our DFT code.", "cubic_cell_side_angstrom": 10.779, "positions_angstrom": {"In": [[6.46, 5.99, 0.88], [8.48, 6.7, 9.22], [2.6, 2.28, 4.32], [0.68, 4.48, 10.32], [2.13, 10.5, 1.42], [8.04, 1.37, 7.22], [10.51, 1.64, 2.1], [3.22, 6.59, 0.2], [0.14, 1.36, 9.59], [1.53, 4.85, 5.74], [0.41, 4.72, 2.76], [1.26, 7.62, 3.37], [7.52, 8.95, 6.39], [0.13, 7.97, 0.31], [6.64, 8.0, 3.46], [4.86, 10.73, 6.74], [3.28, 3.31, 1.22], [3.9, 7.74, 5.7]], "O": [[4.72, 6.93, 3.93], [1.92, 1.74, 2.24], [9.09, 1.97, 3.59], [6.57, 10.67, 0.2], [2.21, 8.13, 1.36], [3.5, 0.64, 5.16], [6.05, 1.2, 3.32], [6.72, 4.31, 4.8], [4.05, 10.3, 2.1], [5.27, 6.74, 6.98], [10.11, 3.31, 9.18], [2.05, 5.72, 3.86], [3.03, 3.43, 6.12], [7.86, 5.29, 7.71], [9.03, 7.98, 7.55], [1.78, 2.67, 10.22], [3.15, 9.41, 7.0], [1.94, 4.93, 1.21], [9.15, 2.85, 6.24], [0.49, 0.21, 4.81], [8.17, 9.64, 2.84], [0.88, 8.46, 9.07], [1.91, 0.0, 10.11], [10.67, 6.79, 2.02], [10.34, 8.04, 4.53], [4.43, 1.15, 8.39], [9.39, 1.18, 0.36], [4.08, 3.37, 3.27], [5.53, 7.96, 1.61], [7.7, 7.25, 5.21], [4.05, 8.27, 9.83], [5.6, 9.29, 5.04], [10.77, 5.57, 6.98], [4.85, 4.15, 8.5], [6.63, 7.29, 9.95], [0.16, 10.13, 1.99], [4.57, 1.99, 0.29], [9.87, 0.43, 8.09], [0.79, 3.25, 4.41], [2.32, 5.69, 9.34], [5.99, 1.75, 6.25], [10.26, 3.6, 1.27], [7.4, 2.27, 8.99], [10.38, 6.23, 9.9], [9.79, 5.25, 4.3], [2.52, 6.48, 6.7], [7.63, 4.69, 10.52], [9.15, 8.82, 10.4], [2.7, 8.81, 4.22], [8.28, 10.72, 5.68], [4.53, 5.27, 1.19], [7.56, 6.4, 2.51], [6.25, 9.62, 7.89]], "Zn": [[9.18, 6.81, 3.3], [9.5, 4.19, 7.58], [7.76, 0.53, 3.87], [8.54, 3.79, 4.5], [3.16, 1.51, 9.68], [9.94, 9.38, 8.58], [10.0, 9.82, 3.82], [8.69, 3.07, 10.64], [3.92, 8.34, 2.59], [9.63, 6.81, 5.94], [1.98, 10.15, 5.57], [4.06, 5.29, 3.31], [1.04, 6.74, 8.2], [8.45, 10.19, 0.82], [5.75, 2.76, 4.44], [10.36, 1.79, 5.23], [6.71, 5.7, 6.1], [6.68, 4.16, 8.87], [5.97, 1.19, 9.63], [5.74, 8.97, 0.01], [3.74, 5.51, 7.87], [4.72, 10.63, 3.9], [5.47, 7.88, 8.48], [4.56, 2.82, 7.17], [2.61, 9.3, 8.92], [5.49, 0.85, 1.52]]}}, "density": {"method": "The volume that VASP's r²SCAN+rVV10 gave after the learned potential's quench.", "known_error": "It was 4% from the measured density (root mean square) in 45 oxide glasses and dense films.", "g_per_cm3": 6.12}, "thermal_conductivity": {"method": "Calculated by the harmonic theory of Allen and Feldman, in r²SCAN+rVV10 without spin, by our plane-wave PAW DFT code. That relaxed the cell's atoms again at its volume, to 0.003 eV/Å, and found its force constants by perturbation theory, at 500 eV and Γ. They were interpolated to 4×4×4 wavevectors, with the long-ranged forces of the Born charges. A mode's diffusivity sums its couplings to the others by the heat flux, and we gave that sum's delta function a Gaussian's standard deviation of 0.95 meV, which is four spacings of the lower half of the modes. The modes have Bose–Einstein statistics, and the structure is frozen at every temperature. Anharmonicity, the long free paths of sound waves, any electrons' heat and a film's interfaces are left out.", "known_error": "It usually reads low, and it failed its check on films. For about 55 bulk oxide glasses at room temperature, it gave a median 0.8 of the measured value, and 0.65 to 1.1 for eight in ten. About a quarter of those were measured as diffusivities, which we multiplied by our own heat capacities. For 19 oxide and nitride films the median was 0.8 too, but that range was 0.5 to 1.6, and it predicted the changes between one laboratory's films no better than assuming none. In–Zn and In–Ga–Zn oxides read 0.45 to 0.75, and no oxide of Hf or Zr could be checked. Other temperatures are nearly unchecked, and the cold values can be much lower still, as Si₃N₄'s was at 100 K.", "at_300_k_w_per_m_k": 0.759, "along_x_y_and_z_at_300_k_w_per_m_k": [0.765, 0.766, 0.747], "by_temperature_w_per_m_k": {"100 K": 0.454, "150 K": 0.581, "200 K": 0.665, "250 K": 0.721, "300 K": 0.759, "400 K": 0.804, "500 K": 0.827, "600 K": 0.841}}, "dielectric_response": {"method": "Perturbation theory in r²SCAN+rVV10 by our DFT code, on a shifted 2×2×2 mesh, with the ions' part from the harmonic modes at Γ. One soft mode can dominate that part in a cell.", "known_error": "These weren't themselves checked against measurements. In 356 oxide cells both constants were a median 2% above those of a method in VASP, whose static constant erred by about 25% against measured oxides. That one was 1.6 to 1.8 times too high for five of nine films with much La or Zr, and only 0.4 to 0.6 of the four highest measured constants, those of Nb₂O₅, SrTa₂O₆, LaLuO₃ and a bismuth borate.", "electronic_dielectric_constant": 4.47, "static_dielectric_constant": 14.3, "mean_born_charges_e": {"In": 3.15, "O": -2.11, "Zn": 2.11}}, "run_times": ["r²SCAN+rVV10 relaxation, perturbation theory with a field and Allen–Feldman sums in our DFT code (97 atoms): 621 s on 16 vCPUs (AMD EPYC)."]}